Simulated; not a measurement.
{"property": "hyperfine couplings of a paramagnetic defect, as ESR and ENDOR would see them", "host": "4H-SiC", "formula": "SiC", "defect": "Mg on a site of Si", "symbol": "Mg_Si", "charge": -1, "spin_S": "1/2", "lies_on": "the quasi-cubic site of Si", "method": "Every coupling is calculated by DFT, and not measured, in the plane-wave PAW program VASP 6.6.1 (a patched build), with the tensors as in Szász, Hornos, Marsman and Gali (Phys. Rev. B 88, 075202). Each is under its method's name: the screened hybrid HSE06; DD-PBE0, an unscreened hybrid with a share of 1/ε∞ = 0.151 of exact exchange (with ε∞ from r²SCAN in our DFT code); the meta-GGA r²SCAN; or the GGA PBEsol. With less exact exchange a trapped carrier tends to spread further. The cell has 160 sites, on r²SCAN's lattice from our DFT code, with the Γ point alone, a cutoff of 405 eV and the PAW files C, Mg_pv and Si_GW. The starting structure and the spin came from an earlier search over sites, shapes and spins, in r²SCAN and HSE06 in our DFT code. HSE06 relaxed it at that spin, aiming at forces under 0.05 eV/Å. Each method was then made self-consistent at that one structure and spin, from HSE06's orbitals. To show the one k-point's error, which is probably smaller in the hybrids, PBEsol was also run on a 2×2×2 Monkhorst–Pack mesh. The contact term includes VASP's perturbative term for the core's polarisation at C, which VASP finds with a GGA's potential in every method. It leaves out the frozen core's polarisation at Mg and Si. The calculation is scalar-relativistic, with no spin–orbit coupling, and so has no g shift and no orbital term. It has no vibrations either. Nuclear spins, moments and abundances are from EasySpin's table, after Stone (IAEA INDC(NDS)-0658 and 0650).", "lab_check": "For nuclei other than transition-metal guests' own, the method passed its check against 73 measured couplings of 45 centres: HSE06's median error in a coupling's size was 7%, with 65 within 30%. DD-PBE0's was 7%, r²SCAN's 10% and PBEsol's 19%. HSE06's median error in 16 measured quadrupole couplings' sizes was 8%, and 58 of 71 centres had the point group of their source's model. Signs weren't checked, and many of the measured values were read from abstracts or from others' tables. Another 8 measured centres have no finished calculation.", "known_error": "In tests in HSE06 on a few centres, the largest coupling of the atom with the most spin changed by up to 7% in a cell twice as large (5 centres, in SiC, AlN, Si₃N₄ and HfO₂), by up to 3% with a higher cutoff and finer grids (9 centres), and by under 1% when relaxed further (10). In the first two of those tests, weaker couplings changed by up to 11% and 6%. All of those were at the Γ point. For five more centres in smaller cells of InGaZnO₄, In₂O₃ and ZnO, three of them at a mean-value point, the higher cutoff and finer grids changed none by over 4%. In narrower gaps the spin reaches further, and the errors are larger: for Se⁺ in Si, in PBEsol, 512 sites on a mesh changed the nearest Si's coupling by about 20%, and a weaker one by over a factor of two. Each PAW file was tested on a few small radicals or free ions, against all-electron X2C in PySCF in the same functional, with the coupling's operator by our own code. Each isotope below has VASP's error in a for the worst test with s-like spin, and for the worst with pure p or d spin, whose a comes from polarisation alone, where there was such a test. Those errors are percentages of the all-electron HSE06 value, and a positive one lies on the side away from zero. With p or d spin, much of r²SCAN's and PBEsol's difference from HSE06 in a is this error in the core's treatment, so b and the atoms' spins compare the functionals more fairly. The field gradients weren't tested in that way. Quadrupole couplings of B, Zn, Ga, Ge and In may be somewhat off. Searching 61 defects again, with three times the random moves, found a lower state at 7 of their 183 stable charges (4%).", "definitions": "Couplings are for H = S·A·I, with the state's whole spin S, and include the sign of the isotope's magnetic moment. The isotropic part a is the contact term. The axial part b is half of the dipolar principal value of largest size, so an axial tensor has a + 2b along its axis and a − b across it. At g = 2, 28.0 MHz splits a line by 1 mT. Vzz is the electric field gradient's principal value of largest size, and η is |Vxx − Vyy|/|Vzz|. In the methods other than HSE06, b and Vzz are from the principal values whose axes lie nearest to HSE06's. An atom's spin is the net spin, in electrons, of all the space that is nearer to it than to any other atom, so a vacancy's is shared among its neighbours. The parts by angular momentum are those within its PAW sphere, which misses much of a diffuse orbital and can take in some of a neighbour's. Places are in Å from the defect's middle. They and the axes are in the Cartesian frame of the primitive cell below. A small v is a vacancy.", "notes": ["In PBEsol the spin has clearly less symmetry than the point group given, so the values there are means over unlike nuclei or directions."], "structure_in_HSE06": {"in_words": "One Mg lies on a 4-fold site of Si, with 4 C at 2.06 to 2.18 Å.", "atoms_as_element_x_y_z_spin": ["Mg 0.00 0.00 0.00 0.05", "C 1.71 0.93 -0.69 0.06", "C -0.01 -0.05 2.08 0.02", "C -1.73 0.93 -0.69 0.06", "C -0.01 -2.07 -0.71 0.52"]}, "spin_on_all_atoms_by_element": {"HSE06": {"C": 0.93, "Mg": 0.05, "Si": 0.02}, "DD-PBE0": {"C": 0.92, "Mg": 0.05, "Si": 0.04}, "r²SCAN": {"C": 0.93, "Mg": 0.05, "Si": 0.02}, "PBEsol": {"C": 0.89, "Mg": 0.04, "Si": 0.07}, "PBEsol on the mesh": {"C": 0.88, "Mg": 0.05, "Si": 0.07}}, "isotopes": {"²⁵Mg": {"I": "5/2", "γ/2π_MHz/T": -2.608, "Q_barn": 0.199, "natural_abundance_percent": 10.0, "tests_on_radicals": {"with s-like spin": {"all_electron_a_in_HSE06_MHz": -177, "VASP's_error_percent": {"HSE06": 0, "r²SCAN": -6, "PBEsol": 0}}, "VASP's_error_in_b_in_HSE06_percent": 1}}, "¹³C": {"I": "1/2", "γ/2π_MHz/T": 10.708, "natural_abundance_percent": 1.07, "tests_on_radicals": {"with s-like spin": {"all_electron_a_in_HSE06_MHz": 288, "VASP's_error_percent": {"HSE06": 1, "r²SCAN": 9, "PBEsol": 5}}, "with pure p spin": {"all_electron_a_in_HSE06_MHz": 83.2, "VASP's_error_percent": {"HSE06": 5, "r²SCAN": 40, "PBEsol": 19}}, "VASP's_error_in_b_in_HSE06_percent": 3}}, "²⁹Si": {"I": "1/2", "γ/2π_MHz/T": -8.465, "natural_abundance_percent": 4.6832, "tests_on_radicals": {"with s-like spin": {"all_electron_a_in_HSE06_MHz": -416, "VASP's_error_percent": {"HSE06": 1, "r²SCAN": -5, "PBEsol": 2}}, "with pure p spin": {"all_electron_a_in_HSE06_MHz": -145, "VASP's_error_percent": {"HSE06": 3, "r²SCAN": -15, "PBEsol": 8}}, "VASP's_error_in_b_in_HSE06_percent": -1}}}, "about_the_shells": "No symmetry was imposed on the runs. The approximate point group has those of the crystal's operations that keep the nearby atoms within 0.07 Å (0.2 Å in a flexible network, if its bonds match), and the main spins and their couplings within 15%, in HSE06 or on a mesh if one was run. Spins and tensors are averaged over it, since the supercell and its k-point often have less symmetry than the defect. Where they split like nuclei by more than that, the group found is too low. A shell is the nuclei of one element that lie about as far from the defect's middle and whose principal values match within about 5% of the largest, by symmetry or by chance. Its values are their mean, and its place, neighbours and axis are those of one of them. Only the defect's own atoms, those with the most spin and the most strongly coupled are given, and none that lies nearly as close to the defect's image in the next cell. The values are for one frozen structure, whose spin can be gathered on fewer atoms than ESR finds. A real centre that hops or tunnels between like distortions shows their average, and one on another of the host's sites may differ.", "approximate_point_group": "Cs", "shells": [{"nucleus": "²⁵Mg", "count": 1, "role": "the defect's own", "place_Å": "0.00 0.00 0.00", "from_the_nearest_atom_with_the_most_spin_Å": 2.18, "neighbours": "4 C at 2.06 to 2.18 Å", "spin_on_each_atom": {"HSE06": 0.048, "DD-PBE0": 0.047, "r²SCAN": 0.047, "PBEsol": 0.044, "PBEsol on the mesh": 0.049}, "spin_in_its_sphere_in_HSE06": {"s": -0.003, "p": 0.015, "d": 0.006}, "isotropic_a_MHz": {"HSE06": 7.16, "DD-PBE0": 6.17, "r²SCAN": 4.41, "PBEsol": 2.49, "PBEsol on the mesh": 2.07}, "axial_b_MHz": {"HSE06": -3.03, "DD-PBE0": -2.79, "r²SCAN": -2.82, "PBEsol": -2.28, "PBEsol on the mesh": -2.11}, "principal_values_in_HSE06_MHz": [10.3, 10.1, 1.1], "axis_of_b_in_HSE06": "0.00 0.98 0.21", "quadrupole_coupling_eQVzz/h_MHz": {"HSE06": 15.8, "DD-PBE0": 14.5, "r²SCAN": 14.4, "PBEsol": 11.8, "PBEsol on the mesh": 11.6}, "η_in_HSE06": 0.09}, {"nucleus": "¹³C", "count": 1, "role": "the one with the most spin in HSE06", "place_Å": "-0.01 -2.07 -0.71", "neighbours": "3 Si at 1.85 to 1.86 Å and 1 Mg at 2.18 Å", "spin_on_each_atom": {"HSE06": 0.517, "DD-PBE0": 0.465, "r²SCAN": 0.471, "PBEsol": 0.363, "PBEsol on the mesh": 0.359}, "spin_in_its_sphere_in_HSE06": {"s": 0.016, "p": 0.276}, "isotropic_a_MHz": {"HSE06": 46.1, "DD-PBE0": 37.0, "r²SCAN": 72.0, "PBEsol": 25.3, "PBEsol on the mesh": 24.7}, "core's_part_of_a_in_HSE06_MHz": -56.7, "axial_b_MHz": {"HSE06": 48.8, "DD-PBE0": 44.2, "r²SCAN": 45.9, "PBEsol": 33.8, "PBEsol on the mesh": 33.4}, "principal_values_in_HSE06_MHz": [144, -2.92, -2.37], "axis_of_b_in_HSE06": "0.00 0.96 0.28"}, {"nucleus": "²⁹Si", "count": 2, "place_Å": "-1.58 -2.73 0.02", "from_the_nearest_atom_with_the_most_spin_Å": 1.85, "neighbours": "4 C at 1.85 to 1.89 Å", "spin_on_each_atom": {"HSE06": 0.002, "DD-PBE0": 0.004, "r²SCAN": 0.0, "PBEsol": 0.007, "PBEsol on the mesh": 0.007}, "spin_in_its_sphere_in_HSE06": {"s": -0.003, "p": -0.006, "d": 0.009}, "isotropic_a_MHz": {"HSE06": 28.5, "DD-PBE0": 24.4, "r²SCAN": 25.4, "PBEsol": 16.7, "PBEsol on the mesh": 15.2}, "axial_b_MHz": {"HSE06": 0.65, "DD-PBE0": 0.55, "r²SCAN": 0.74, "PBEsol": 0.35, "PBEsol on the mesh": 0.21}, "principal_values_in_HSE06_MHz": [29.8, 28.4, 27.4]}, {"nucleus": "²⁹Si", "count": 1, "place_Å": "-0.01 -1.84 -2.55", "from_the_nearest_atom_with_the_most_spin_Å": 1.86, "neighbours": "4 C at 1.86 to 1.89 Å", "spin_on_each_atom": {"HSE06": 0.004, "DD-PBE0": 0.005, "r²SCAN": 0.002, "PBEsol": 0.008, "PBEsol on the mesh": 0.009}, "spin_in_its_sphere_in_HSE06": {"s": -0.003, "p": -0.008, "d": 0.01}, "isotropic_a_MHz": {"HSE06": 26.6, "DD-PBE0": 22.9, "r²SCAN": 24.4, "PBEsol": 15.7, "PBEsol on the mesh": 15.4}, "axial_b_MHz": {"HSE06": 0.42, "DD-PBE0": 0.3, "r²SCAN": 0.3, "PBEsol": 0.1, "PBEsol on the mesh": 0.06}, "principal_values_in_HSE06_MHz": [27.4, 26.3, 26.1], "axis_of_b_in_HSE06": "0.00 0.88 0.47"}, {"nucleus": "¹³C", "count": 2, "place_Å": "1.54 -4.49 -0.62", "from_the_nearest_atom_with_the_most_spin_Å": 2.88, "neighbours": "4 Si at 1.88 to 1.90 Å", "spin_on_each_atom": {"HSE06": 0.062, "DD-PBE0": 0.062, "r²SCAN": 0.063, "PBEsol": 0.062, "PBEsol on the mesh": 0.055}, "spin_in_its_sphere_in_HSE06": {"s": 0.003, "p": 0.037}, "isotropic_a_MHz": {"HSE06": 12.0, "DD-PBE0": 10.1, "r²SCAN": 15.4, "PBEsol": 7.76, "PBEsol on the mesh": 9.57}, "core's_part_of_a_in_HSE06_MHz": -7.75, "axial_b_MHz": {"HSE06": 7.04, "DD-PBE0": 7.06, "r²SCAN": 7.27, "PBEsol": 6.75, "PBEsol on the mesh": 5.88}, "principal_values_in_HSE06_MHz": [26.0, 5.03, 4.83], "axis_of_b_in_HSE06": "-0.33 0.94 0.07"}, {"nucleus": "¹³C", "count": 2, "place_Å": "-1.73 0.93 -0.69", "from_the_nearest_atom_with_the_most_spin_Å": 3.45, "neighbours": "3 Si at 1.82 to 1.83 Å and 1 Mg at 2.08 Å", "spin_on_each_atom": {"HSE06": 0.064, "DD-PBE0": 0.072, "r²SCAN": 0.071, "PBEsol": 0.079, "PBEsol on the mesh": 0.077}, "spin_in_its_sphere_in_HSE06": {"s": 0.002, "p": 0.037}, "isotropic_a_MHz": {"HSE06": 6.08, "DD-PBE0": 5.43, "r²SCAN": 9.55, "PBEsol": 4.71, "PBEsol on the mesh": 4.69}, "core's_part_of_a_in_HSE06_MHz": -7.59, "axial_b_MHz": {"HSE06": 6.73, "DD-PBE0": 7.46, "r²SCAN": 7.37, "PBEsol": 7.72, "PBEsol on the mesh": 7.27}, "principal_values_in_HSE06_MHz": [19.5, -0.74, -0.55], "axis_of_b_in_HSE06": "-0.64 0.75 -0.17"}, {"nucleus": "¹³C", "count": 2, "place_Å": "-3.10 3.54 -0.62", "from_the_nearest_atom_with_the_most_spin_Å": 6.4, "neighbours": "4 Si at 1.87 to 1.90 Å", "spin_on_each_atom": {"HSE06": 0.021, "DD-PBE0": 0.025, "r²SCAN": 0.025, "PBEsol": 0.029, "PBEsol on the mesh": 0.024}, "spin_in_its_sphere_in_HSE06": {"p": 0.014}, "isotropic_a_MHz": {"HSE06": 2.08, "DD-PBE0": 1.96, "r²SCAN": 4.47, "PBEsol": 2.07, "PBEsol on the mesh": 2.9}, "core's_part_of_a_in_HSE06_MHz": -2.96, "axial_b_MHz": {"HSE06": 2.63, "DD-PBE0": 2.97, "r²SCAN": 3.03, "PBEsol": 3.34, "PBEsol on the mesh": 2.64}, "principal_values_in_HSE06_MHz": [7.34, -0.56, -0.55], "axis_of_b_in_HSE06": "-0.54 0.84 -0.03"}, {"nucleus": "¹³C", "count": 2, "place_Å": "-1.56 -2.71 -3.16", "from_the_nearest_atom_with_the_most_spin_Å": 2.97, "neighbours": "4 Si at 1.88 to 1.89 Å", "spin_on_each_atom": {"HSE06": 0.012, "DD-PBE0": 0.013, "r²SCAN": 0.013, "PBEsol": 0.013, "PBEsol on the mesh": 0.013}, "spin_in_its_sphere_in_HSE06": {"s": 0.001, "p": 0.007}, "isotropic_a_MHz": {"HSE06": 2.61, "DD-PBE0": 2.25, "r²SCAN": 3.26, "PBEsol": 1.68, "PBEsol on the mesh": 2.15}, "core's_part_of_a_in_HSE06_MHz": -1.55, "axial_b_MHz": {"HSE06": 1.72, "DD-PBE0": 1.69, "r²SCAN": 1.77, "PBEsol": 1.6, "PBEsol on the mesh": 1.63}, "principal_values_in_HSE06_MHz": [6.05, 1.04, 0.75], "axis_of_b_in_HSE06": "0.67 0.44 0.60"}], "agreement_between_methods": {"about": "Each is against HSE06. The overlap is 1 − Σ|s − s′|/Σ(|s| + |s′|) over all atoms, and is 1 where their spins are the same. The counts and the mean are over the shells above that have a principal value of 5 MHz or more in HSE06, and the mean is of the changes' sizes, in the principal value whose axis lies nearest to that of HSE06's largest.", "DD-PBE0": {"overlap_of_the_atoms'_spins": 0.95, "shells_with_the_same_sign_of_a": "8 of 8", "same_strongest_shell": true, "mean_change_in_the_largest_principal_value_percent": 10}, "r²SCAN": {"overlap_of_the_atoms'_spins": 0.95, "shells_with_the_same_sign_of_a": "8 of 8", "same_strongest_shell": true, "mean_change_in_the_largest_principal_value_percent": 20}, "PBEsol": {"overlap_of_the_atoms'_spins": 0.84, "shells_with_the_same_sign_of_a": "8 of 8", "same_strongest_shell": true, "mean_change_in_the_largest_principal_value_percent": 29}}, "host_crystal": {"space_group": "P6_3mc", "primitive_cell_Å": ["3.0779 0.0000 0.0000", "-1.5390 2.6655 0.0000", "0.0000 0.0000 10.0772"], "supercell_matrix": [[0, 4, 0], [2, -1, -1], [-5, -2, 0]], "nearest_image_Å": 12.3}, "run_times": ["a rough start in PBEsol or PBEsol+U, an HSE06 relaxation, and the couplings in HSE06 and then in the three other methods, and in PBEsol on a mesh, in VASP (160 atoms): 3,666 s on 16 vCPUs (AMD EPYC)."]}